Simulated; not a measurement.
{"formula": "AgIO3", "space_group": "Pbca", "property": "the band gap in LAK, TASK, mTASK or HLE17, semilocal stand-ins for a hybrid", "method": {"name": "a meta-GGA made for gaps, starting from the crystal as relaxed in r²SCAN+rVV10", "program": "VASP 6.6.1", "settings": {"functional": "HLE17"}, "run_in": "HLE17", "in_general": "Each meta-GGA is self-consistent on the ground state's structure and magnetic order, without spin–orbit coupling. Against measured gaps, our mean signed errors for s–p semiconductors and for insulators over 4.5 eV were: TASK +0.1 and −0.5 eV, mTASK +0.4 and +0.5, LAK −0.2 and −2.4, HLE17 −0.3 and −1.7, and r²SCAN −0.6 and −2.5. All were low for oxides with empty d shells, and TASK averaged −0.7 in oxides and fluorides. VASP gives the levels, and our own scripts find the band edges. Any check in GPAW calls Libxc through a wrapper of our own for LAK and HLE17, and makes some of its PAW files afresh.", "caveats": ["HLE17's authors scaled its exchange and correlation empirically, partly to match semiconductors' measured band gaps, and this crystal may have been among those used."]}, "values": {"band_gap_in_HLE17_in_eV": 3.21, "excess_of_the_least_direct_gap_over_the_band_gap_in_HLE17_in_eV": 0.03}, "structure": {"cell": {"a": 5.367, "b": 7.411, "c": 15.127}, "sites": [["Ag", "8c", 0.2399, 0.1543, 0.2109], ["I", "8c", 0.2243, 0.5969, 0.9189], ["O", "8c", 0.0133, 0.7099, 0.4137], ["O", "8c", 0.0164, 0.5778, 0.0878], ["O", "8c", 0.1719, 0.0968, 0.8037]], "relaxed_in": "r²SCAN+rVV10", "starting_structure": "a calculated one from the Materials Project"}, "notes_on_the_results": {"notes": ["Band gap in HLE17, by VASP, on the structure that r²SCAN+rVV10 gave: 3.21 eV, indirect, from a point near k = (0, 0.27, 0) to Γ. At their nearest, the two edges' k-points lie 0.23 Å⁻¹ apart. The least direct gap is 3.23 eV, at Γ. Here k is in the reciprocal axes of the conventional cell.", "Band gap in r²SCAN+rVV10 itself, by our DFT code in the ground state: 2.68 eV, indirect, from a point near k = (0, 0.27, 0) to Γ."]}, "run_times": {"this_calculation": ["VASP, HLE17 ground state and band-edge search (40 atoms, 18 k-points): 28 min on 16 vCPUs (AMD EPYC)."]}}